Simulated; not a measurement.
{"fragment": "CH3F", "formula": "CH3F", "face": "θ-CuAl₂(101)", "about": "Part of a network of reactions for the thermal atomic layer deposition of CuAl2 on itself. The slab was cut from the crystal at rev-vdW-DF2's lattice (a = 6.044, c = 4.870 Å), and is 6.3 Å thick, with its lowest 42% of atoms held and Al and Cu outermost. In rev-vdW-DF2 its surface energy is 20% above that of the lowest face that was tried, (001), at chemical potentials midway between those of the film's equilibria with its two neighbouring solids. In rev-vdW-DF2's tests of this slab with Cl, CO and an adatom, a finer k-mesh than the energies' moved an energy of adsorption by up to 0.03 eV (2.5%), a wider cell (where the site was the same) by 0.01 eV (1.1%), and more held layers by 0.11 eV (10.4%), where the percentages are of those energies' mean size. By rev-vdW-DF2's static energies this ending would take up more Al even at the film's Al-poor limit, so a lone fragment here binds to a face that would probably be partly covered. The film is taken to be this form of the crystal, though it may grow in another, or be amorphous.", "method": "Plane-wave PAW DFT. rev-vdW-DF2 made the structures and vibrations, from starts that learned potentials proposed, and r²SCAN+rVV10, optB88-vdW and RPBE are single points on those structures. optB88-vdW is close kin to rev-vdW-DF2, so their agreement shows little, and RPBE has no dispersion, so it binds large fragments too weakly. A star marks what is adsorbed. Each fragment is alone in its cell on a clean face, where a film that grows is crowded and rough. Energies are electronic, with no zero-point energy unless they say so. The slab is Al48Cu24, with its lowest 30 atoms held, in a cell of 1.41 nm² by 22.5 Å, with a dipole correction. Its k-mesh is 2×2 shifted for structures and 3×3 shifted for energies, which are extrapolated from a Gaussian smearing of 0.2 eV. Each energy had a search for lower electronic states. rev-vdW-DF2's also tested for a magnet, and the other methods have spin only where it found one. Free molecules and solids were relaxed in rev-vdW-DF2 too, in cells and meshes of their own, and each method has one cutoff for them and the slab. Atoms count as bonded within 1.22 times the sum of their covalent radii plus 0.1 Å, and hollows of different stacking aren't told apart. Wavenumbers are with the slab held still, so by the reduced mass the stretch of a bond to one of its atoms is too low, by up to about half where that atom is much the lighter.", "search": "The learned potential PET-MAD relaxed 40 starts, which were made by docking it at random sites. It then tried 16 changes to the lowest. Another learned potential relaxed 96 more starts. DFT relaxed 5 of the proposed structures.", "known_errors": ["Against 9 binding energies of H, O and small molecules on Ru, Rh and Ir, derived from measurements, the mean absolute error was 0.33 eV (29% of the mean size) in rev-vdW-DF2, 0.49 (43%) in r²SCAN+rVV10, 0.33 (29%) in optB88-vdW and 0.29 (25%) in RPBE. In rev-vdW-DF2, all of them were too strong. RPBE's error is mostly that of NH₃ and two alkanes, which it binds too weakly or not at all. In rev-vdW-DF2, 7 differences between them of over 0.2 eV (0.61 on average) were 25% off, and 100% had the right sign. So rev-vdW-DF2 missed our pass mark (0.2 eV and 25%, with differences under 50% off and 85% right in sign). Trends between faces are barely tested. No measured case had a halogen, a precursor or a large ligand, or was on Mo or a compound.", "A random 75 early fragments were searched again, about three times as hard and from another seed. In rev-vdW-DF2 that found a state over 0.1 eV lower (3% of a mean formation energy) in 6 of them, by at most 0.8 eV. The larger ones among them had had about 50 to 65 starts on PET-MAD, where later ones have 112."], "adsorption_energy_eV": {"reaction": "CH3F(g) → CH3F*", "rev-vdW-DF2": -0.21, "r²SCAN+rVV10": -0.23, "optB88-vdW": -0.26, "RPBE": 0.06, "range": "0.32 eV, 168% of their mean size (0.05 eV without RPBE)", "signs": "differ, but only by RPBE's"}, "formation_energy_eV": {"reaction": "CH4(g) + HF(g) → CH3F* + H2(g)", "rev-vdW-DF2": 0.9, "r²SCAN+rVV10": 0.97, "optB88-vdW": 0.82, "RPBE": 1.27, "range": "0.45 eV, 45% of their mean size (0.15 eV without RPBE)", "signs": "agree"}, "desorption": {"about": "Whole, by detailed balance with an ideal gas, assuming that every collision sticks with no barrier, on 15 sites a nm². It may react sooner. The adsorbate's atoms vibrate harmonically on a rigid slab, with imaginary modes and those under 50 cm⁻¹ raised to that, which understates the entropy of what is loosely bound.", "°C": [200, 300, 400], "rev-vdW-DF2_zero_point_change_on_adsorbing_eV": 0.02, "free_energy_of_adsorption_at_10_Pa_eV": {"rev-vdW-DF2": [0.76, 0.94, 1.13], "r²SCAN+rVV10": [0.74, 0.93, 1.11], "optB88-vdW": [0.71, 0.9, 1.08]}, "log10_rate_constant_per_s": {"rev-vdW-DF2": [12.2, 12.4, 12.5], "r²SCAN+rVV10": [12.0, 12.2, 12.4], "optB88-vdW": [11.7, 12.0, 12.2], "range": [0.5, 0.4, 0.3]}, "unbound_at_this_structure_or_too_weakly_bound_for_a_rate_in": ["RPBE"]}, "in_rev-vdW-DF2": {"bonded": "no bond to the slab", "bonds_to_the_slab_Å": "none, and the nearest contact is 2.74 Å", "own_bonds_Å": {"C1–H2": 1.1, "C1–H3": 1.1, "C1–H4": 1.1, "C1–F5": 1.42}, "bader_charge_e": -0.07, "bader_charges_e": {"C1": 0.51, "H2": 0.04, "H3": 0.04, "H4": 0.03, "F5": -0.68}, "work_function_eV": {"clean": 4.6, "with_it": 4.25}, "largest_move_of_a_slab_atom_Å": 0.04, "wavenumbers_cm-1": "15 30 45 61 87 101 952 1144 1147 1416 1431 1436 2942 3031 3047", "poses_and_their_eV_above_it_on_the_structures_mesh": [["no bond to the slab", 0.0], ["no bond to the slab", 0.02]], "structure_Å": "C1 0.00 0.00 2.96; H2 0.95 0.49 2.72; H3 -0.25 0.12 4.02; H4 0.02 -1.06 2.68; F5 -1.02 0.63 2.20"}, "run_times": ["a search for a fragment's poses with the learned potential PET-MAD (77 atoms): 235 s on 16 vCPUs (Intel Xeon).", "relaxations with a learned potential, and not DFT (77 atoms): 5 s on one shared H100.", "rev-vdW-DF2 relaxation of a slab, 6 runs (72 to 77 atoms): 53 to 209 s each on 16 vCPUs (AMD EPYC, Intel Xeon).", "rev-vdW-DF2 single point on a slab, with a search for lower electronic states, 3 runs (72 to 77 atoms): 18 to 333 s each on 16 vCPUs (AMD EPYC, Intel Xeon).", "r²SCAN+rVV10 single point on a slab, with a search for lower electronic states, 2 runs (72 to 77 atoms): 127 to 152 s each on 16 vCPUs (AMD EPYC, Intel Xeon).", "optB88-vdW single point on a slab, with a search for lower electronic states, 2 runs (72 to 77 atoms): 28 to 39 s each on 16 vCPUs (AMD EPYC).", "RPBE single point on a slab, with a search for lower electronic states, 2 runs (72 to 77 atoms): 21 to 41 s each on 16 vCPUs (AMD EPYC, Intel Xeon).", "rev-vdW-DF2 force constants of an adsorbate by finite differences in the DFT code (77 atoms): 817 s on 16 vCPUs (Intel Xeon)."]}